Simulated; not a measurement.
{"formula": "Ca3Au2Bi", "space_group": "P-3m1", "property": "plasma frequency and Fermi velocity", "method": {"name": "r²SCAN", "program": "The DFT code and BoltzTraP2 26.3.1", "known_error": "In our tests on 28 metals, its plasma frequencies missed the measured ones by 13% in the median and were mostly too high, most of all in the magnets Fe and FeSn, at 1.7 and 2.6 times the measured."}, "notes": ["BoltzTraP2 interpolated the bands from 202 irreducible k-points. The sums over the Fermi surface are at 300 K, without spin–orbit coupling. The plasma frequency is Drude's, unscreened. All electrons are taken to have one mean free path λ, which isn't calculated. Correlations that make electrons heavier are left out."], "values": {"plasma_frequency_eV": 2.55, "rms_fermi_velocity_1e5_m_per_s": 4.99, "resistivity_times_mean_free_path_1e-16_ohm_m2": 41.7, "lowest_plasma_frequency_eV": 1.95, "highest_plasma_frequency_eV": 2.81, "resistivity_times_mean_free_path_along_best_axis_1e-16_ohm_m2": 35.4, "resistivity_times_mean_free_path_along_worst_axis_1e-16_ohm_m2": 64.5}, "structure": {"cell": {"a": 5.167, "c": 13.652}, "sites": [["Ca", "2c", 0, 0, 0.2371], ["Ca", "2d", "1/3", "2/3", 0.0785], ["Ca", "2d", "1/3", "2/3", 0.579], ["Au", "1a", 0, 0, 0], ["Au", "1b", 0, 0, 0.5], ["Au", "2d", "1/3", "2/3", 0.8617], ["Bi", "2d", "1/3", "2/3", 0.3295]], "relaxed_in": "r²SCAN", "starting_structure": "a calculated one from the Alexandria database"}, "ground_state": {"method": "r²SCAN", "program": "dft", "energy_above_hull_meV_per_atom": 57, "magnetic_order": "none"}, "notes_on_the_results": {"notes": ["The plasma frequency is 2.81 eV in the ab plane and 1.95 along c, with a root mean square of 2.55. On their own k-mesh, these sums have 0.26 states per eV and atom at the Fermi level.", "The resistivity times λ is 35.4 × 10⁻¹⁶ Ω m² in the ab plane and 64.5 along c, with a harmonic mean of 41.7.", "The remaining notes are on the crystal's structure and ground state.", "Spin–orbit coupling takes the ground state's density of states at the Fermi level from 0.27 to 0.33 per eV per atom."]}, "run_times": {"this_property": ["r²SCAN single point with band energies (12 atoms, 144 k-points, bands at 31 k-points): 22 s on 4 vCPUs (AMD EPYC).", "r²SCAN single point with band energies, 4 runs (12 atoms, 144 k-points): from 12 s (bands at 91 k-points) to 39 s (bands at 320 k-points) on 16 vCPUs (AMD EPYC), summing to 1.8 min.", "BoltzTraP2, band interpolation and Boltzmann transport, 3 runs (12 atoms, 4 bands): from 2 s (31 irreducible k-points) to 3 s (202 irreducible k-points) on 4 vCPUs (Intel Xeon), summing to 8 s.", "Together these used 31 vCPU-minutes."]}}